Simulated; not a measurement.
{"formula": "TiGeO3", "space_group": "R-3", "property": "electric field gradients and quadrupole couplings", "method": {"name": "r²SCAN+U+rVV10 (U = 1.4 eV on Ti)", "program": "dft", "known_error": "In our tests on 74 crystals, none a known magnet or with a U, 83 quadrupole couplings lay typically 10% from the measured ones, but small ones can be far off, and in four salts with nearly degenerate d orbitals Fe's Mössbauer splittings were mostly 1.6 to 3 times too large."}, "notes": ["The gradients are for atoms at rest. Vzz is the tensor's principal value of largest size. A coupling is the size of eQVzz/h, for the isotope's tabulated quadrupole moment Q (Stone, IAEA, INDC(NDS)-0833, 2021).", "The remaining notes are on the crystal's structure and ground state.", "In our tests on oxides, the gap in r²SCAN with a U missed measured ones by 0.5 eV on average, and was about as often too wide as too narrow."], "structure": {"cell": {"a": 4.975, "c": 19.351}, "sites": [["Ti", "6c", 0, 0, 0.1708], ["Ge", "6c", 0, 0, 0.3949], ["O", "18f", 0.0019, 0.34, 0.5547]], "relaxed_in": "r²SCAN+U+rVV10 (U = 1.4 eV on Ti)", "starting_structure": "a calculated one from the Materials Project"}, "values": {"sites": {"Ti": {"Vzz_1e21_V_per_m2": 1.71, "asymmetry": 0.0, "Vzz_axis": "along c", "isotope": "49Ti", "quadrupole_coupling_size_MHz": 10.2, "highest_NQR_line_MHz": 2.18}, "Ge": {"Vzz_1e21_V_per_m2": -13.7, "asymmetry": 0.0, "isotope": "73Ge", "quadrupole_coupling_size_MHz": 65.1, "highest_NQR_line_MHz": 10.8}, "O": {"Vzz_1e21_V_per_m2": 6.38, "asymmetry": 0.47, "isotope": "17O", "quadrupole_coupling_size_MHz": 3.95, "highest_NQR_line_MHz": 1.14}}}, "ground_state": {"method": "r²SCAN+U+rVV10", "program": "dft", "energy_above_hull_meV_per_atom": 119, "magnetic_order": "none"}, "run_times": {"this_property": ["r²SCAN+U+rVV10 single point with electric field gradients (10 atoms, 320 k-points): 20 s on 4 vCPUs (AMD EPYC)."]}}